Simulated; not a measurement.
{"formula": "Yb3Os2O10", "space_group": "C2/m", "property": "Bader charges", "method": {"name": "r²SCAN, with Bader's analysis of the density", "program": "our DFT code", "known_error": "In our tests on over 100 crystals, our DFT code's and VASP's mean charges of an element differed by 0.01 e in the median, and by about 0.3 e at most, in perchlorates, where our DFT code's match a calculation with all the electrons."}, "notes": ["Sites are numbered by element in the order of the structure's list, and are given only where an element's atoms differ by 0.05 e or more.", "A Bader charge is not an oxidation state: in a salt it's usually smaller, and in an alloy it also counts how the atoms share the space.", "Our own script averages the atoms' charges, and gives any maximum of the density on a bond between two like atoms of a non-metal or metalloid to those atoms.", "The values leave out spin–orbit coupling.", "The remaining notes are on the crystal's structure and ground state.", "r²SCAN binds trivalent Yb too weakly, by about 0.6 eV for each Yb atom beyond its usual error, and divalent YbCl₂ by 0.4, in our tests against measurement. It also puts Yb's filled 4f levels too high, which narrows the gap of a compound of divalent Yb or closes it.", "r²SCAN can give a metal moments that are too large, or that the real one lacks, and can choose the wrong order."], "caution": "Some of these results are doubtful; see the notes after them.", "values": {"mean_charges_e": null}, "structure": {"cell": {"a": 7.5, "b": 7.509, "c": 6.785, "beta": 113.96}, "sites": [["Yb", "2a", 0, 0, 0], ["Yb", "4h", 0, 0.2538, 0.5], ["Os", "4i", 0.3679, 0, 0.8211], ["O", "4i", 0.0891, 0, 0.7139], ["O", "4i", 0.3407, 0, 0.0947], ["O", "4i", 0.3361, 0, 0.5245], ["O", "8j", 0.1328, 0.2522, 0.2157]], "relaxed_in": "r²SCAN", "starting_structure": "a guess, made by putting other elements into another crystal's structure, and relaxing or resizing it with learned potentials"}, "ground_state": {"method": "r²SCAN", "program": "our DFT code", "energy_above_hull_meV_per_atom": 47, "magnetic_order": "antiferromagnetic", "kind_of_order_is_decided_in_this_method": false}, "notes_on_the_results": {"notes": ["A run for this analysis departs from the ground state's: a moment differs by 1.64 μB. So one of the two isn't converged, or they are in different states. For that reason its figures, which follow, don't count as the crystal's values.", "Bader charges, in e, as each element's mean: Yb +2.15, Os +2.37 and O −1.12.", "Where an element's atoms differ, their charges by site are: Yb1 +2.21, Yb2 +2.12, O1 −1.19, O2 −1.04, O3 −1.16 and O4 −1.10.", "The atoms' regions have mean volumes, in Å³, of: Yb 12.5, Os 9.6 and O 11.8.", "The remaining notes are on the crystal's structure and ground state.", "The magnetic order is undecided, since the lowest states are too close to rank with confidence.", "With an open 4f shell on Yb, the crystal may really have a gap: in our tests r²SCAN left none in NaYbS₂, to which HSE06 gave 2.2 eV.", "The ground state leaves out spin–orbit coupling, which is strong on Os, and can change or remove the moments, and with them the order and any gap.", "A further run with spin–orbit coupling ended with markedly other moments than the ground state's, which may or may not be the coupling's doing."]}, "run_times": {"this_property": ["Our DFT code, r²SCAN single point with Bader charges, with its SCF unconverged (30 atoms, 7×7×7 k-mesh, spin-polarised): 14 min on 16 vCPUs (Intel Xeon).", "Our DFT code, r²SCAN single point with Bader charges (30 atoms, 7×7×7 k-mesh, spin-polarised): 47 min on 32 vCPUs (Intel Xeon).", "Together these used 29 vCPU-hours."]}}